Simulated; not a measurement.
{"formula": "YbAuSb", "space_group": "P6_3mc", "property": "Bader charges", "method": {"name": "r²SCAN, with Bader's analysis of the density", "program": "our DFT code", "known_error": "In our tests on over 100 crystals, our DFT code's and VASP's mean charges of an element differed by 0.01 e in the median, and by about 0.3 e at most, in perchlorates, where our DFT code's match a calculation with all the electrons."}, "notes": ["A Bader charge is not an oxidation state: in a salt it's usually smaller, and in an alloy it also counts how the atoms share the space.", "Our own script averages the atoms' charges, and gives any maximum of the density on a bond between two like atoms of a non-metal or metalloid to those atoms.", "Electrons between the atoms, as in an electride, count as an atom's unless the density has a maximum there.", "The values leave out spin–orbit coupling.", "The remaining notes are on the crystal's structure and ground state.", "A real form can lie above another if it is made at high pressure or temperature. DFT can also misrank two forms, as r²SCAN puts rutile above anatase, and hcp Co above bcc.", "r²SCAN binds trivalent Yb too weakly, by about 0.6 eV for each Yb atom beyond its usual error, and divalent YbCl₂ by 0.4, in our tests against measurement."], "caution": "The crystal's structure or ground state is in some doubt; see the notes after the results.", "values": {"mean_charges_e": {"Yb": 1.43, "Au": -0.95, "Sb": -0.47}, "mean_basin_volumes_Å3": {"Yb": 16.9, "Au": 26.6, "Sb": 28.8}}, "structure": {"cell": {"a": 4.67, "c": 7.652}, "sites": [["Yb", "2a", 0, 0, 0], ["Au", "2b", "1/3", "2/3", 0.1857], ["Sb", "2b", "1/3", "2/3", 0.7774]], "relaxed_in": "r²SCAN", "starting_structure": "a measured one from the Crystallography Open Database"}, "ground_state": {"method": "r²SCAN", "program": "our DFT code", "energy_above_hull_meV_per_atom": 21, "magnetic_order": "none"}, "notes_on_the_results": {"notes": ["The remaining notes are on the crystal's structure and ground state.", "The crystal lies 21 meV per atom above another structure of this formula, one from OQMD in space group F-43m.", "r²SCAN puts ytterbium's filled 4f states too high, which often closes a gap. In that functional the crystal's electrons nearly fill whole bands, so the real one may well be a semiconductor.", "Spin–orbit coupling takes the ground state's density of states at the Fermi level from 0.15 to 0.25 per eV per atom."]}, "run_times": {"this_property": ["Our DFT code, r²SCAN single point with Bader charges (6 atoms, 847 k-points): 35 s on 4 vCPUs (AMD EPYC)."]}}